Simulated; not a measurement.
{"formula": "TiW3", "space_group": "P4/mmm", "property": "plasma frequency and Fermi velocity", "method": {"name": "r²SCAN", "program": "The DFT code and BoltzTraP2 26.3.1", "known_error": "In our tests on 28 metals, its plasma frequencies missed the measured ones by 13% in the median and were mostly too high, most of all in the magnets Fe and FeSn, at 1.7 and 2.6 times the measured."}, "notes": ["BoltzTraP2 interpolated the bands from 294 irreducible k-points. The sums over the Fermi surface are at 300 K, without spin–orbit coupling. The plasma frequency is Drude's, unscreened. All electrons are taken to have one mean free path λ, which isn't calculated. Correlations that make electrons heavier are left out."], "caution": "The crystal's structure or ground state is in some doubt; see the notes after the results.", "structure": {"cell": {"a": 4.479, "c": 3.147}, "sites": [["Ti", "1a", 0, 0, 0], ["W", "1c", 0.5, 0.5, 0], ["W", "2e", 0, 0.5, 0.5]], "relaxed_in": "r²SCAN", "starting_structure": "a calculated one from the Alexandria database"}, "values": {"plasma_frequency_eV": 7.12, "rms_fermi_velocity_1e5_m_per_s": 6.03, "resistivity_times_mean_free_path_1e-16_ohm_m2": 6.46, "lowest_plasma_frequency_eV": 7.1, "highest_plasma_frequency_eV": 7.16, "resistivity_times_mean_free_path_along_best_axis_1e-16_ohm_m2": 6.31, "resistivity_times_mean_free_path_along_worst_axis_1e-16_ohm_m2": 6.8}, "ground_state": {"method": "r²SCAN", "program": "dft", "energy_above_hull_meV_per_atom": 59, "magnetic_order": "none"}, "notes_on_the_results": {"notes": ["The plasma frequency is 7.10 eV in the ab plane and 7.16 along c, with a root mean square of 7.12.", "The resistivity times λ is 6.31 × 10⁻¹⁶ Ω m² in the ab plane and 6.80 along c, with a harmonic mean of 6.46.", "The remaining notes are on the crystal's structure and ground state.", "Another structure of this formula, one built by analogy with a form of TiMo₃, in space group Immm, lies 36 meV per atom below the crystal."]}, "run_times": {"this_property": ["r²SCAN single point with band energies, 3 runs (4 atoms, 648 k-points): from 8 s (bands at 320 k-points) to 10 s (bands at 294 k-points) on 4 vCPUs (AMD EPYC), summing to 27 s.", "BoltzTraP2, band interpolation and Boltzmann transport, 2 runs (4 atoms): 11 s (6 bands, 125 irreducible k-points) and 12 s (7 bands, 294 irreducible k-points) on 4 vCPUs (AMD EPYC).", "Together these used 3.3 vCPU-minutes."]}}